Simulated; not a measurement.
{"formula": "LaMnSb3", "space_group": "Pbcm", "property": "electric field gradients and quadrupole couplings", "method": {"name": "r²SCAN+rVV10", "program": "dft", "known_error": "In our tests on 74 crystals, none a known magnet or with a U, 83 quadrupole couplings lay typically 10% from the measured ones, but small ones can be far off, and in four salts with nearly degenerate d orbitals Fe's Mössbauer splittings were mostly 1.6 to 3 times too large."}, "notes": ["The gradients are for atoms at rest. Vzz is the tensor's principal value of largest size. A coupling is the size of eQVzz/h, for the isotope's tabulated quadrupole moment Q (Stone, IAEA, INDC(NDS)-0833, 2021). A site's number counts its element's sites in the structure's order.", "Spin–orbit coupling is left out, which can move the gradients at and beside Sb. In our tests it moved some heavy elements' by next to nothing, and Bi's in Bi₂Se₃ by over half.", "The gradients are those of the magnetic state, whose order, uneven filling of the orbitals or slight distortion can give a site a gradient or an asymmetry that the structure's symmetry forbids. Where it makes a site's atoms differ, the largest is given. An NQR line leaves out the hyperfine field of that order, which would split it.", "The remaining notes are on the crystal's structure and ground state.", "r²SCAN+rVV10 can give a metal moments that are too large, or that the real one lacks, and can choose the wrong order."], "caution": "Some of these results are doubtful; see the notes after them.", "structure": {"cell": {"a": 13.378, "b": 6.277, "c": 6.193}, "sites": [["La", "4d", 0.1903, 0.0047, 0.25], ["Mn", "4c", 0.5884, 0.25, 0], ["Sb", "4c", 0.9985, 0.25, 0], ["Sb", "4d", 0.2795, 0.5083, 0.25], ["Sb", "4d", 0.4352, 0.1059, 0.25]], "relaxed_in": "r²SCAN+rVV10", "starting_structure": "a calculated one from the Open Quantum Materials Database"}, "values": {"sites": {"La": {"Vzz_1e21_V_per_m2": 1.93, "asymmetry": 0.38, "isotope": "139La", "quadrupole_coupling_size_MHz": 9.62, "highest_NQR_line_MHz": 2.03}, "Mn": {"Vzz_1e21_V_per_m2": 0.3, "asymmetry": 0.69, "isotope": "55Mn", "quadrupole_coupling_size_MHz": 2.41, "highest_NQR_line_MHz": 0.671}, "Sb1": {"Vzz_1e21_V_per_m2": -39.3, "asymmetry": 0.03, "Vzz_axis": "along a", "isotope": "121Sb", "quadrupole_coupling_size_MHz": 516, "highest_NQR_line_MHz": 155}, "Sb2": {"Vzz_1e21_V_per_m2": 12.7, "asymmetry": 0.64, "Vzz_axis": "at 76° to its shortest bond (to Mn)", "isotope": "121Sb", "quadrupole_coupling_size_MHz": 166, "highest_NQR_line_MHz": 46.7}, "Sb3": {"Vzz_1e21_V_per_m2": 11.6, "asymmetry": 0.8, "Vzz_axis": "at 77° to its shortest bond (to Mn)", "isotope": "121Sb", "quadrupole_coupling_size_MHz": 152, "highest_NQR_line_MHz": 41.6}}}, "ground_state": {"method": "r²SCAN+rVV10", "program": "dft", "energy_above_hull_meV_per_atom": 11, "magnetic_order": "ferromagnetic", "kind_of_order_is_decided_in_this_method": false}, "notes_on_the_results": {"notes": ["By Löwdin's projections, Sb1's p orbital along the axis of Vzz holds 1.38 electrons, and the two across it 1.01 each on average; Sb2's p orbital along the axis of Vzz holds 1.17 electrons, and the two across it 1.30 each on average; Sb3's p orbital along the axis of Vzz holds 1.10 electrons, and the two across it 1.23 each on average. These counts move charge from anions to cations, so they compare only between sites with like neighbours, and to about 0.03 electron. In our tests such counts followed large changes of a gradient, but not always those of about 10%.", "At La and Mn, a coarser mesh of k-points may change the gradient by up to a quarter, or by 0.04 × 10²¹ V/m² where it is small.", "Where the asymmetry is near 1, Vzz's sign and axis say little.", "The remaining notes are on the crystal's structure and ground state.", "The magnetic order is undecided, since the lowest states are too close to rank with confidence."]}, "run_times": {"this_property": ["r²SCAN+rVV10 single point with electric field gradients, 2 runs (20 atoms, spin-polarised): 98 s (180 k-points) and 3.2 min (360 k-points) on 16 vCPUs (Intel Xeon).", "r²SCAN+rVV10 single point (20 atoms, 160 k-points, spin-polarised): 3.7 min on 16 vCPUs (Intel Xeon).", "Together these used 2.3 vCPU-hours."]}}